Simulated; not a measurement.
{"formula": "AgC4N3", "space_group": "Ima2", "property": "effective masses", "method": {"name": "r²SCAN+rVV10 without spin–orbit coupling or phonons, as the bare bands' conductivity masses, averaged over each edge's carriers at 300 K", "program": "The DFT code and BoltzTraP2 26.3.1"}, "notes": ["The layers lie in the ac plane.", "A carrier's mass is the harmonic mean over directions.", "The distance to the next band is the least at one k-point, among the states within 0.1 eV of the edge.", "Coordinates of k are in the reciprocal axes of the conventional cell.", "The remaining notes are on the crystal's structure and ground state.", "The gap in r²SCAN+rVV10 is typically 20 to 30% too narrow, by our tests."], "caution": "Some of these results are doubtful; see the notes after them.", "values": {"electron_mass_mₑ": 7.3, "electron_masses_by_direction_mₑ": {"along a": 3.7, "along c": 11, "along b": 19}, "electron_mass_within_layers_mₑ": 5.6, "electron_density_of_states_mass_mₑ": 13, "effective_density_of_conduction_states_at_300_K_per_cm3": 1.2e+21, "conduction_bottom_at": "zone-boundary point k = (0, 0.5, 0.5)", "distance_to_the_next_conduction_band_eV": 0.0, "hole_mass_mₑ": 2.3, "hole_masses_by_direction_mₑ": {"along a": 1.2, "along c": 3.4, "along b": 6.4}, "hole_mass_within_layers_mₑ": 1.7, "hole_density_of_states_mass_mₑ": 6.2, "effective_density_of_valence_states_at_300_K_per_cm3": 3.9e+20, "valence_top_at": "near k = (0.35, 0, 0)", "distance_to_the_next_valence_band_eV": 0.01}, "structure": {"cell": {"a": 7.872, "b": 9.461, "c": 6.375}, "sites": [["Ag", "4b", 0.25, 0.1395, 0], ["C", "4b", 0.25, 0.5525, 0.0734], ["C", "4b", 0.25, 0.6247, 0.8824], ["C", "8c", 0.0955, 0.6599, 0.789], ["N", "4b", 0.25, 0.0053, 0.7337], ["N", "8c", 0.0355, 0.1892, 0.2169]], "relaxed_in": "r²SCAN+rVV10", "starting_structure": "a calculated one from the Materials Project"}, "ground_state": {"method": "r²SCAN+rVV10", "program": "dft", "energy_above_hull_meV_per_atom": 525, "magnetic_order": "none"}, "notes_on_the_results": {"notes": ["HSE06 puts the conduction bottom near k = (0, 0.44, 0), so the electrons' masses may differ from these."], "on_the_method": {"known_error": "We have no test on bands as narrow as its electrons', whose masses depend strongly on the functional, and whose real carriers often hop as small polarons, while in our tests the holes' masses of nine semiconductors were 13% off HSE06's."}}, "run_times": {"this_property": ["r²SCAN+rVV10 single point with band energies, 5 runs (16 atoms, 45 k-points): from 6 s (bands at 51 k-points) to 26 s (bands at 283 k-points) on 16 vCPUs (AMD EPYC), summing to 97 s.", "r²SCAN+rVV10 single point with band energies (16 atoms, 45 k-points, bands at 2 k-points): 8 s on 4 vCPUs (AMD EPYC).", "BoltzTraP2, band interpolation and Boltzmann transport (16 atoms, 6 bands, 556 irreducible k-points): 6 s on 4 vCPUs (AMD EPYC).", "Together these used 27 vCPU-minutes."]}}